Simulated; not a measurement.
{"formula": "CaV2O4", "space_group": "P2_1/m", "property": "refractive index and optical absorption", "method": {"name": "r²SCAN+U by independent particles, moved to HSE06's gap, without excitons, local fields, phonons or spin–orbit coupling", "program": "dft", "known_error": "We have no test on magnets, and in our tests on 54 other crystals with direct gaps over 1.2 eV, it missed the refractive index measured below the gap by 3% on average."}, "notes": ["In a magnet one shift for all transitions is crude, and those within an ion's own shell, which colour many such crystals, are missing.", "The onsets share the error of HSE06's gap. In our tests on seven magnetic oxides of Ti or V, HSE06's gap was 0.9 to 2.2 eV wider than the measured one.", "The remaining notes are on the crystal's structure and ground state.", "In our tests on oxides, the gap in r²SCAN with a U missed measured ones by 0.5 eV on average, and was about as often too wide as too narrow.", "r²SCAN+U can choose the wrong magnetic order, or give one to a crystal that really has none."], "caution": "The crystal's structure or ground state is in some doubt; see the notes after the results.", "values": {"refractive_index_at_long_wavelengths": 2.09, "electronic_permittivity": 4.35, "refractive_index_at_589_nm": 2.2, "refractive_index_at_589_nm_by_polarisation": {"along b": 2.0, "at 36° from c": 2.13, "at 37° from a": 2.45}, "birefringence_at_long_wavelengths": 0.279, "birefringence_at_589_nm": 0.451, "abbe_number": null, "onset_of_direct_absorption_at_1_per_μm_eV": 2.82, "onset_above_band_gap_eV": 0.15, "onset_of_direct_absorption_at_10_per_μm_eV": 2.9, "direct_absorption_at_589_nm_per_μm": 0, "efficiency_of_an_ideal_solar_cell_0.5_μm_thick_by_direct_absorption_percent": 6.2}, "structure": {"cell": {"a": 5.117, "b": 11.111, "c": 5.898, "beta": 90.62}, "sites": [["Ca", "2e", 0.1586, 0.25, 0.2589], ["Ca", "2e", 0.5309, 0.25, 0.762], ["V", "2a", 0, 0, 0], ["V", "2c", 0, 0, 0.5], ["V", "4f", 0.4886, 0.5103, 0.7502], ["O", "4f", 0.1557, 0.5995, 0.749], ["O", "4f", 0.18, 0.588, 0.2505], ["O", "4f", 0.3372, 0.104, 0.5133], ["O", "4f", 0.3372, 0.1048, 0.0053]], "relaxed_in": "r²SCAN+U (U = 1 eV on V)", "starting_structure": "a calculated one from the Materials Project"}, "ground_state": {"method": "r²SCAN+U", "program": "dft", "energy_above_hull_meV_per_atom": 23, "magnetic_order": "antiferromagnetic"}, "notes_on_the_results": {"notes": ["Every transition is moved up by 1.36 eV, which makes the least direct gap 2.75 eV, as in HSE06. The band gap in HSE06 is 2.67 eV, and without phonons nothing is absorbed between the two.", "The transition across r²SCAN+U's least direct gap is forbidden or nearly so: its Kane energy 2|p|²/m is under 0.01 eV. No transition at that point up to 3.0 eV higher has a mean Kane energy of 1 eV.", "Some polarisation reaches 1 per μm at 2.81 eV, and at 3.04 eV all of them do, a spread of 0.23 eV. The first polarisation lies at 32° from a and the last along b, 90° apart.", "Up to 10 eV, the mean ε₂, smoothed, has peaks of 3.2 at 3.0 eV, 0.84 at 4.2 eV, 2.3 at 5.6 eV and 7.4 at 8.4 eV.", "The mean index rises by 0.1555 from 656 to 486 nm, for an Abbe number of 7.7, which doesn't count, since the crystal absorbs at or near those wavelengths.", "Sunlight (AM1.5G) offers 4.3 mA/cm² above the band gap of 2.67 eV, of which a film 500 nm thick on a mirror, with no reflection at its front, absorbs 2.8 by direct transitions. With only the radiative loss of a perfect absorber with that gap, a film's efficiency would be 6.2%.", "The remaining notes are on the crystal's structure and ground state.", "The crystal's relaxation began in space group P2_1 with 28 atoms in the primitive cell, and ended within 0.03 Å of the higher symmetry of space group P2_1/m.", "The crystal lies 23 meV per atom above another structure of this formula, one from the Materials Project in space group P2_1/c."]}, "run_times": {"this_property": ["HSE06 single point with band energies (56 atoms, 12 k-points, bands at 7 k-points, spin-polarised): 2.9 min on 32 vCPUs (AMD EPYC).", "r²SCAN+U single point with independent-particle optics, 2 runs (56 atoms, 60 k-points, spin-polarised): 5.2 min (1 k-point for the optics, 189 empty bands) and 95 min (271 empty bands) on 16 vCPUs (AMD EPYC).", "Together these used 28 vCPU-hours."]}}